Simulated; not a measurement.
{"formula": "Ga2TeS2", "space_group": "I4_1md", "property": "point defect", "of": {"defect": "Ga vacancy"}, "method": {"name": "r²SCAN+rVV10 supercell at one k-point, searched from several starting structures in PBEsol, corrected for its size, and set against HSE06's band edges", "program": "VASP 6.6.1, with our DFT code for the band edges and the permittivity, and pydefect 0.10.1 for the correction", "known_error": "This sort of defect wasn't checked systematically, but donors' levels deeper than 0.1 eV were 0.4 eV from measured ones on average, and anion vacancies' 0.6 eV; formation energies were 0.5 eV off for Schottky and Frenkel pairs, nearly all in halides, and a like calculation of neutral oxygen vacancies was 0.8 eV off."}, "notes": ["Charges from +1 to −3 were calculated, in a supercell of 50 atoms whose images lie 10.1 Å apart. There, at one mean-value k-point, away from Γ, VASP relaxed 34 defect structures with PBEsol, and then, with r²SCAN+rVV10, the best at each charge that the defect held. A relaxation stops, often at its first step in the second functional, once it is predicted to gain under 4 meV more in the first or 8 meV in the second, and that gain is counted. One that runs out of steps may have up to 50 meV left. The size correction (after Kumagai and Oba) uses a static permittivity of 7.4 to 9.1 by axis.", "The remaining notes are on the crystal's structure and ground state.", "The gap in r²SCAN+rVV10 is typically 20 to 30% too narrow, by our tests.", "With spin–orbit coupling a gap in r²SCAN+rVV10 is usually too narrow, so it needn't be nearer the real one than the gap without."], "caution": "Some of these results are doubtful; see the notes after them.", "values": {"host_band_gap_eV": 3.02, "stable_charges": [1, -1, -2, -3], "transition_levels": [{"charges": "+1/-1", "above_valence_band_eV": 0.64, "below_conduction_band_eV": 2.37}, {"charges": "-1/-2", "above_valence_band_eV": 1.98, "below_conduction_band_eV": 1.04}, {"charges": "-2/-3", "above_valence_band_eV": 2.16, "below_conduction_band_eV": 0.86}], "formation_energy_with_fermi_level_at_valence_band_top_eV": {"+1": 1.8, "0": 2.98, "-1": 3.09, "-2": 5.07, "-3": 7.23}, "formation_energy_with_fermi_level_in_mid_gap_eV": 1.58, "growth_for_these_energies": {"favours_the_defect": "most", "chemical_potentials_from_elements_at_0_K_eV": {"Ga": -1.09}, "in_equilibrium_with": ["elemental Te", "solid Ga₂S₃ from the Materials Project"]}, "opposite_growth": {"chemical_potentials_from_elements_at_0_K_eV": {"Ga": -0.48}, "in_equilibrium_with": ["solid GaS from the Materials Project", "solid GaTe from the Materials Project"], "adds_to_formation_energy_eV": 0.61}, "unpaired_electrons": {"+1": 0, "-1": 0, "-2": 1, "-3": 0}, "capture_of_a_carrier": {"charge_before": -2, "captures": "hole", "zero_phonon_line_eV": 1.98, "relaxation_energy_eV": 1.01, "mean_phonon_energy_meV": 11, "huang_rhys_factor": 95.1, "classical_barrier_to_nonradiative_capture_eV": 0.23, "emission_peak_if_radiative_eV": 0.97, "emission_width_at_300_K_eV": 0.54}}, "structure": {"cell": {"a": 7.079, "c": 10.117}, "sites": [["Ga", "8b", 0, 0.2222, 0], ["Te", "4a", 0, 0, 0.5883], ["S", "8b", 0, 0.2579, 0.2248]], "relaxed_in": "r²SCAN+rVV10", "starting_structure": "a calculated one from the Materials Project"}, "ground_state": {"method": "r²SCAN+rVV10", "program": "our DFT code", "energy_above_hull_meV_per_atom": 0, "magnetic_order": "none"}, "notes_on_the_results": {"notes": ["Aligned by the mean electrostatic potential, HSE06's valence-band top lies 0.30 eV below r²SCAN+rVV10's, and its conduction-band bottom 0.28 eV above r²SCAN+rVV10's, whose gap is 2.43 eV with the supercell's settings. These values leave out spin–orbit coupling, which narrows the ground state's gap by 0.12 eV. Unless it is said below, a deep level stays put while those edges move, so its depth changes by that edge's shift.", "The level (+1/−1) takes more than one electron at once (negative U), and there the charge 0 lies 0.53 eV higher.", "At a charge of −3, its 3 nearest S (at first 2.29 to 2.34 Å away) move about 0.1 Å outwards, and its nearest Te (at first 2.56 Å away) moves by under 0.05 Å on average. At a charge of −2, with one unpaired electron and 91% of the atoms' spin on one Te and one S, its 3 nearest S (at first 2.29 to 2.34 Å away) move by up to 0.2 Å outwards and 0.3 Å inwards, and its nearest Te (at first 2.56 Å away) moves about 0.55 Å inwards. At a charge of −1, one Te atom nearby moves 1.1 Å towards the site, and then has 1 S at 2.48 Å and 1 Ga at 2.59 Å. At a charge of +1, one Te atom nearby moves 1.0 Å towards the site, and then has 1 S at 2.49 Å and 1 Ga at 2.56 Å, and 4 atoms have between them formed 1 S–S bond of 2.11 Å and 1 S–Te bond of 2.49 Å.", "At a charge of −2 the defect can capture a hole from the valence-band top, which frees 1.98 eV. The atoms then move, by 5.9 amu^½ Å in mass-weighted distance, and give 1.01 eV to phonons, so the emission peaks at 0.97 eV. Of that relaxation, 0.11 eV is the correction for the cell's size, mostly for the ions' polarisation beyond it. The motion and its forces are only those within the cell. By the forces that set off that motion, the phonons' mean energy is 11 meV, and so the Huang–Rhys factor is 95. That makes the band 0.24 eV wide at half its height in the cold, and 0.54 eV at 300 K. The two states' parabolas cross 0.23 eV up, which is the classical barrier to capture without light. Any error in HSE06's gap passes into these energies. Stiff modes rule the phonons' mean energy, so the Huang–Rhys factor is a lower bound. In our tests in GaN, this method's emission peaks were 0.15 to 0.9 eV too low.", "At a charge of +1 at least one starting structure didn't settle, or rearranged the whole cell, and is left out. At a charge of −1 or above, the vacancy's holes can bond the anions around it in many ways. So further starting structures brought those anions together, or moved one towards the empty site. The most promising new structures, if any, were also relaxed in r²SCAN+rVV10, and count where it finds them clearly lower. A still lower one isn't ruled out.", "With the Fermi level less than 0.61 eV below the conduction-band bottom its energy is below zero, so it would form until it had pushed the Fermi level back.", "The size correction reaches 2.3 eV, so the energy at a charge of −3 is less sure. The charge −2 is stable by only 0.09 eV, which is within this method's error, so it may not be stable at all. Only the nearest neighbours are listed, so longer bonds may be left out. HSE06 often makes so wide a gap too narrow, by a few tenths of an eV or, in the widest, by over 2 eV, so levels may lie further from one edge or both than is given, and one just inside the true gap may be missed. The edges' error also passes into the formation energies of charged states, and of those with a shallow or localised carrier."]}, "run_times": {"this_property": ["Our DFT code, r²SCAN single point, 2 runs (10 atoms): 7 s (75 k-points) and 13 s (144 k-points) on 4 vCPUs.", "Our DFT code, r²SCAN single point with band energies, 3 runs (10 atoms, 75 k-points): from 12 s (bands at 4 k-points) to 16 s (bands at 43 k-points) on 4 vCPUs, summing to 42 s.", "Our DFT code, HSE06 single point with band energies (10 atoms, 75 k-points, bands at 2 k-points): 81 s on 16 vCPUs (AMD EPYC).", "Our DFT code, r²SCAN DFPT Γ-point phonons, permittivity and Born charges with their ground state (10 atoms, 75 k-points, further k-points of its own for the field's response): 33 s on 16 vCPUs (AMD EPYC).", "pydefect, finite-size charge corrections, 36 runs: 2 to 4 s each on 4 vCPUs, summing to 1.7 min.", "Its runs, timed or not, include those on the perfect crystal, and any on an element, but not those behind its hull of competing phases."]}}